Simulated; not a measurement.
{"formula": "Cs4Ag3SrF12", "space_group": "Im-3m", "property": "orbital make-up of the electronic states", "method": {"name": "r²SCAN, with Löwdin's projections of the states", "program": "our DFT code", "known_error": "In our tests on 61 crystals, our DFT code and VASP agreed within 0.05 eV on a centre and 1 point on a share nine times in ten, but another choice of orbitals often changes a share by 10 to 60% of itself, and typically moves a centre by 0.1 eV, or by 0.3 for an early metal's d and 0.7 for a metal's p."}, "notes": ["Our DFT code projects the states on free atoms' orbitals, made orthogonal by Löwdin's method, and our own script averages over energy, so counts and shares are approximate.", "A shell's centre is the mean energy of the middle 80% of its filled states, over all its element's atoms, and its marks are the means around their 10% and 90% points. Its count includes its share of the bonds, so a formally empty shell has one too.", "What a shell has below the lowest energy that is counted, as in the 2s bands of N, O and F, is left out, so its count can be short.", "Energies are from the Fermi level, and states are counted down to −12 eV, or −17 for Cs 5p. A shell may have gaps between its marks, so its centre is a mean and needn't be a level. Weight in a distant band can pull a mark far out, and the centre too.", "Densities of states are of both spins, and are converged to about 5%, except beside narrow peaks and in dips. Those at the Fermi level are averaged over about 0.1 eV, so beside a steep edge they take in its tail.", "The empty d shell of Cs isn't projected on, though those of Ca, Sr and Ba are. So the other atoms' figures take in part of that weight, and can read up to about a fifth higher than they would beside one of those three.", "The rest of the states lies in shells that aren't named, such as most elements' outer s, or in no orbital, as between the atoms. Most metals' empty p shells aren't projected on, so their neighbours' counts and shares take in part of that weight.", "The empty d shell of Sr is projected on for the shares, and not for the counts.", "The d shell of Sr is wide enough to take in part of the neighbours' states, so its weight at the Fermi level can be too high.", "These states are calculated without spin–orbit coupling, which would split Cs 5p.", "The remaining notes are on the crystal's structure and ground state.", "Without a U, r²SCAN can turn an insulating oxide or halide with moments into a metal.", "r²SCAN can give a metal moments that are too large, or that the real one lacks, and can choose the wrong order."], "caution": "The crystal's structure or ground state is in some doubt; see the notes after the results.", "values": {"filled_shells": {"Cs 5p": {"electrons_per_atom": 5.9, "centre_eV": -6.67, "lower_mark_eV": -7.0, "upper_mark_eV": -5.4}, "Ag 4d": {"electrons_per_atom": 9.3, "centre_eV": -2.86, "lower_mark_eV": -5.0, "upper_mark_eV": -1.0}, "F 2p": {"electrons_per_atom": 5.7, "centre_eV": -3.32, "lower_mark_eV": -5.0, "upper_mark_eV": -1.9}}, "states_at_the_fermi_level_per_eV_per_atom": 0.12, "mean_states_per_eV_per_atom_in_ranges_from_the_fermi_level": {"−1.5 to 0 eV": 0.23, "−0.3 to 0 eV": 0.14, "0 to 0.3 eV": 0.17, "0 to 1.5 eV": 0.1}, "shares_at_the_fermi_level_percent": {"Ag 4d": 59, "F 2p": 38, "the rest": 3}, "states_at_the_fermi_level_per_eV_per_atom_of_its_element": {"Ag 4d": 0.47, "Sr 4d": 0.01, "F 2p": 0.076}}, "structure": {"cell": {"a": 9.029}, "sites": [["Cs", "8c", 0.25, 0.25, 0.25], ["Ag", "6b", 0, 0.5, 0.5], ["Sr", "2a", 0, 0, 0], ["F", "12d", 0.25, 0, 0.5], ["F", "12e", 0.2616, 0, 0]], "relaxed_in": "r²SCAN", "starting_structure": "a calculated one from the Alexandria database"}, "ground_state": {"method": "r²SCAN", "program": "our DFT code", "energy_above_hull_meV_per_atom": 41, "magnetic_order": "ferromagnetic"}, "notes_on_the_results": {"notes": ["Within 1.5 eV of the Fermi level the density of states, per eV and atom and averaged over about 0.1 eV, is highest (0.46) at the lower end of that range. Within 1.5 eV of the Fermi level it is lowest (0.000) at the upper end of that range.", "The remaining notes are on the crystal's structure and ground state.", "The Ag ions lie on a symmetry axis and, by a rough count from the net moment, may have their d level partly filled, and no run started from a Jahn–Teller distortion that alternates from ion to ion. So r²SCAN could have missed a gap that needs such a distortion, or an order of the orbitals or charges."]}, "run_times": {"this_property": ["Our DFT code, r²SCAN single point with density of states, 2 runs (20 atoms, 6×6×6 k-mesh, 11×11×11 k-mesh for the density of states, spin-polarised): 56 to 58 s each on 16 vCPUs (Intel Xeon).", "Of these, the runs added for the analysis of the shells (methods run: r²SCAN) used 15 vCPU-minutes.", "Of these, the runs added for the analysis of the Fermi level (methods run: r²SCAN) used 15 vCPU-minutes.", "A calculation may also rest on runs that weren't added for it."]}}